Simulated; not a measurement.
{"formula": "Ba2GaRuO6", "space_group": "Fm-3m", "property": "magnetocrystalline anisotropy and orbital moments", "method": {"name": "r²SCAN with spin–orbit coupling, in the projected form, by second variation", "program": "dft", "known_error": "On insulators with first-row d³ or high-spin d⁵ ions in our tests, it missed the measured anisotropy by up to 0.35 meV per magnetic atom. On eight of those in the DFT code, second variation missed by up to 0.13 meV, which was half of that crystal's measured value, and gave the wrong sign for one with a tiny anisotropy. r²SCAN has no unique form for spins that can tilt. On 60 random magnets with small cells, in the DFT code but with older PAW data and coarser k-meshes, the spin–orbit part in its multicollinear form, which we trust less, differed from the projected form's by a median of 21%, and had the other sign for 6. In the projected form, second variation came within 10% of self-consistent runs for 56 of the 58 of those that had both."}, "notes": ["These values belong to the calculated collinear order, which may well not be the real one, and another order would have others.", "With 4d and 5d ions we have set three insulators against measurements, whose sizes are uncertain by a factor of two or three. For SrRu₂O₆ and NaOsO₃ r²SCAN gave the measured easy axis, but a smaller size, by up to about five times, or fifteen with canting left out. For (NH₄)₂ReF₆, with rubidium standing in for its ammonium, it gave about twice the size that a powder's susceptibility suggests, and the other sign.", "The anisotropy is for 0 K, and includes the dipolar energy. We haven't tested the orbital moments against measurements.", "The remaining notes are on the crystal's structure and ground state.", "r²SCAN can choose the wrong magnetic order, or give one to a crystal that really has none."], "caution": "Some of these results are doubtful; see the notes after them.", "values": {"anisotropy_constant_MJ_per_m3": 0.24, "anisotropy_energy_meV_per_magnetic_atom": 0.19, "easy_axis": "c", "direction_is_clear_of_the_known_error": false, "orbital_moments_μB": {"spins along c": {"Ru": -0.019, "O": 0.004}, "spins along a": {"Ru": -0.017, "O": 0.004}}}, "structure": {"cell": {"a": 7.984}, "sites": [["Ba", "8c", 0.25, 0.25, 0.25], ["Ga", "4a", 0, 0, 0], ["Ru", "4b", 0.5, 0.5, 0.5], ["O", "24e", 0.2524, 0, 0]], "relaxed_in": "r²SCAN", "starting_structure": "a calculated one from the Alexandria database"}, "ground_state": {"method": "r²SCAN", "program": "dft", "energy_above_hull_meV_per_atom": 8, "magnetic_order": "antiferromagnetic"}, "notes_on_the_results": {"notes": ["In the calculated order, spins are opposed in 2/3 of the Ru–Ru pairs at 5.65 Å and in none at 7.98 Å. The real crystal's pattern can be another.", "Spin–orbit coupling is added to the collinear state by second variation. In r²SCAN the spin moments within atomic spheres are Ru ±1.52, O ±0.14 μB. Without spin–orbit coupling, and on a rough k-mesh, the gap is about 1.0 eV.", "The easy axis comes out as c. Spins at right angles to it, along a, cost 0.193 meV per magnetic atom more, so K = 0.243 MJ/m³. In our tests on insulators semilocal functionals have missed by as much as this K, so which direction is easiest is in some doubt. The order has less symmetry than the crystal, and this is for the domain whose spins are reversed by the shortest step along [011] and kept by that along [110].", "In meV per magnetic atom, the energy along a less that along c is made of +0.205 from spin–orbit coupling in second variation and −0.012 from the dipolar fields between the atoms (without a sample's shape). Half the change in each element's spin–orbit energy is Ba +0.006, Ga +0.000, Ru +0.194, O +0.005. That splits what two elements cause together equally between them, and would add up to the first part if second order were exact.", "Orbital moments are means over a site's atoms, projected on orthogonalised (Löwdin) atomic orbitals, in second variation, and positive where parallel to the atom's spin.", "The dipolar part is summed over the spin density of the run without spin–orbit coupling. It leaves out each atom's field on itself, taking an atom to be all the points that lie nearest to it.", "In its projected form, r²SCAN sees the spin density only along the direction that is being tested, so a tilt of the spins away from that direction has no exchange field.", "The finest k-mesh has 512 points, with a smearing of 0.05 eV. The directions are compared by their free energies at that smearing. The PAW data and the cutoff, of 594 eV, are the defaults of the DFT code.", "The remaining notes are on the crystal's structure and ground state.", "Without a U, the gap in r²SCAN of a compound with moments on an open d shell can be several times too narrow.", "The ground state leaves out spin–orbit coupling, which is strong on Ru, and can change or remove the moments, and with them the order and any gap."]}, "run_times": {"this_property": ["r²SCAN single point (20 atoms, 64 k-points, spin-polarised): 35 s on 4 vCPUs (Intel Xeon).", "NumPy and SciPy, dipolar sum over the spin density: 24 s on 4 vCPUs (Intel Xeon).", "r²SCAN single point with force-theorem magnetic anisotropy, continued from the converged state, 2 runs (20 atoms, 64 k-points, spin-polarised): 1.8 min and 3.4 min (512-point k-mesh for the non-self-consistent bands) on 4 vCPUs (Intel Xeon).", "Together these used 25 vCPU-minutes."]}}